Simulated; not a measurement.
{"formula": "Na15SnGe8P", "space_group": "Cmcm", "property": "Bader charges", "method": {"name": "r²SCAN, with Bader's analysis of the density", "program": "our DFT code", "known_error": "In our tests on over 100 crystals, our DFT code's and VASP's mean charges of an element differed by 0.01 e in the median, and by about 0.3 e at most, in perchlorates, where our DFT code's match a calculation with all the electrons."}, "notes": ["Sites are numbered by element in the order of the structure's list, and are given only where an element's atoms differ by 0.05 e or more.", "A Bader charge is not an oxidation state: in a salt it's usually smaller, and in an alloy it also counts how the atoms share the space.", "Our own script averages the atoms' charges, and gives any maximum of the density on a bond between two like atoms of a non-metal or metalloid to those atoms.", "The values leave out spin–orbit coupling."], "caution": "The crystal's structure or ground state is in some doubt; see the notes after the results.", "values": {"mean_charges_e": {"Na": 0.79, "Sn": -2.65, "Ge": -0.86, "P": -2.23}, "charges_of_unlike_sites_e": {"Ge1": -0.76, "Ge2": -0.86, "Ge3": -0.91}, "mean_basin_volumes_Å3": {"Na": 11.4, "Sn": 85.5, "Ge": 38.8, "P": 56.1}}, "structure": {"cell": {"a": 17.419, "b": 12.832, "c": 11.144}, "sites": [["Na", "4c", 0, 0.431, 0.25], ["Na", "8f", 0, 0.2507, 0.5035], ["Na", "8g", 0.0831, 0.8529, 0.25], ["Na", "8g", 0.0933, 0.1035, 0.25], ["Na", "16h", 0.1314, 0.4126, 0.6169], ["Na", "16h", 0.1886, 0.1322, 0.5029], ["Sn", "4a", 0, 0, 0], ["Ge", "8g", 0.2461, 0.7429, 0.25], ["Ge", "8g", 0.2494, 0.9452, 0.25], ["Ge", "16h", 0.1471, 0.3369, 0.1369], ["P", "4c", 0, 0.655, 0.25]], "relaxed_in": "r²SCAN", "starting_structure": "a calculated one from the Materials Project"}, "ground_state": {"method": "r²SCAN", "program": "our DFT code", "energy_above_hull_meV_per_atom": 0, "magnetic_order": "none"}, "notes_on_the_results": {"notes": ["The remaining notes are on the crystal's structure and ground state.", "The ground state's band edges weren't searched for again with spin–orbit coupling, so its gap with that may be too wide.", "In r²SCAN, a gap as narrow as this crystal's is often half the real one, or less."]}, "run_times": {"this_property": ["Our DFT code, r²SCAN single point with Bader charges (50 atoms, 36 k-points): 65 s on 16 vCPUs (Intel Xeon)."]}}